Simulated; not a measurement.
{"formula": "CdI2", "space_group": "P-3m1", "property": "relaxed structure and formation energy", "method": {"name": "r²SCAN+rVV10", "program": "our DFT code", "known_error": "On layered crystals in our tests, it missed measured formation enthalpies by 0.08 eV per atom and volumes by 1.9% on average. Its competing phases and elements may have used any of our builds. Put on one zero, their energies agreed within 0.13 meV per atom in nine of ten, but about one magnetic run in fifty ended in another state."}, "notes": ["A learned potential took the relaxation's first steps, and DFT finished it. No distortion of lower symmetry was looked for, except any that an order of spins or orbitals brings, so the crystal may be unstable against one.", "The values with spin–orbit coupling rest on a further run, with no atom moved. All the others leave it out. In our tests on six compounds, our DFT code and VASP differed by 0.01 eV per atom on average in the coupling's effect on the formation energy.", "The hull is built from a list of measured and predicted phases of these elements, in the same method. Most of those were relaxed by a learned potential and then loosely by DFT, which in a few left the potential's cell as it was.", "A label such as Cd1 counts that element's sites, in the structure's order.", "The formation energy is relative to hcp Cd and solid I₂.", "The gap of a halide in r²SCAN+rVV10 is typically 25 to 35% too narrow, by our tests.", "With spin–orbit coupling a gap in r²SCAN+rVV10 is usually too narrow, so it needn't be nearer the real one than the gap without."], "values": {"formation_energy_eV_per_atom": -0.71, "energy_above_hull_meV_per_atom": 0, "cohesive_energy_eV_per_atom": 2.12, "band_gap_eV": 2.6, "gap_is_direct": false, "least_direct_gap_eV": 2.75, "density_g_per_cm3": 5.64, "volume_Å3_per_atom": 35.91, "magnetic_order": "none", "formation_energy_with_spin_orbit_eV_per_atom": -0.696, "band_gap_with_spin_orbit_eV": 2.3, "least_direct_gap_with_spin_orbit_eV": 2.5, "dimensions_of_bonding": 2, "is_polar": false, "nearest_neighbours_Å": {"Cd–I": 2.99}, "neighbours": {"Cd1": "6 I at 2.99 Å [CdI₆ octahedron]", "Cd2": "6 I at 2.99 Å [CdI₆ octahedron]", "I1": "3 Cd at 2.99 Å", "I2": "3 Cd at 2.99 Å", "I3": "3 Cd at 2.99 Å"}, "lowest_mixture_of_other_formulas": [{"formula": "Cd13I28", "space_group": "P3m1", "share_of_atoms": 0.911, "formation_energy_eV_per_atom": -0.645, "structure_is_from": "the Materials Project"}, {"formula": "CdI", "space_group": "P-3m1", "share_of_atoms": 0.089, "formation_energy_eV_per_atom": -0.476, "structure_is_from": "Alexandria"}], "energy_above_that_mixture_meV_per_atom": -80}, "measured": ["Measured on CdI2 (phase not stated): band gap 3.48 eV.", "Measured on CdI2 (phase not stated): band gap 3.1 eV (bulk).", "Measured on CdI2 (phase not stated): band gap 3.5 eV.", "Measured on CdI2 (CdI2 type, P-3m1): cohesive energy 126 kcal/mol.", "Measured on CdI2 (phase not stated): cohesive energy 1.77 eV per atom.", "Measured on CdI2 (α (C6), P-3m1): density 5.67 g/cm³.", "Measured on CdI2 (α, hexagonal): density 5.67 g/cm³ (303 K).", "Measured on CdI2 (α): density 5.67 g/cm³.", "Measured on CdI2 (hexagonal): formation enthalpy -203.3 kJ/mol (298 K).", "Measured on CdI2 (phase not stated): formation enthalpy -203 kJ/mol (298 K).", "Measured on CdI2 (phase not stated): formation enthalpy -48.4 kcal/mol (298 K).", "Measured on CdI2 (P63mc): smallest direct gap 3.8 eV (at an unstated temperature, by optical reflectivity, on a single crystal).", "Measured on CdI2 (P3m1): volume 35.48 Å³/atom (diffraction).", "Measured on CdI2 (P3m1): volume 35.47 Å³/atom (diffraction).", "Measured on CdI2 (P3m1): volume 35.45 Å³/atom (diffraction)."], "structure": {"cell": {"a": 4.247, "c": 20.691}, "sites": [["Cd", "1a", 0, 0, 0], ["Cd", "2d", "1/3", "2/3", 0.3331], ["I", "2c", 0, 0, 0.25], ["I", "2d", "1/3", "2/3", 0.5838], ["I", "2d", "1/3", "2/3", 0.9169]], "relaxed_in": "r²SCAN+rVV10", "before_relaxation": {"source": "a calculated one from the Materials Project", "space_group": "P-3m1", "cell": {"a": 4.289, "c": 21.847}, "sites": [["Cd", "1a", 0, 0, 0], ["Cd", "2d", "1/3", "2/3", 0.3331], ["I", "2c", 0, 0, 0.2544], ["I", "2d", "1/3", "2/3", 0.5883], ["I", "2d", "1/3", "2/3", 0.9211]]}}, "notes_on_the_results": {"notes": ["Through its 6 I, each Cd shares edges with 6 Cd.", "The strongest bonds, judged by their lengths, form layers, and the shortest contact between those is I–I at 4.24 Å.", "Another structure of this formula, one from the Materials Project in space group P6_3mc, is level with the crystal, and has nearly the same volume.", "No moments survive from a start with parallel spins.", "The band gap is indirect, from a point near k = (0.13, 0, 0.17) to M. The least direct gap lies at M. Here k is in the reciprocal axes of the conventional cell."]}, "run_times": {"relaxation_and_ground_state": ["The learned potential PET-MAD, first guess at the structure, which DFT may not use (9 atoms): 14 s on 4 vCPUs (AMD EPYC).", "Our DFT code, r²SCAN+rVV10 single point, 2 runs (9 atoms): 9 s (25 k-points) and 15 s (36 k-points, spin-polarised) on 4 vCPUs (AMD EPYC).", "Our DFT code, r²SCAN+rVV10 relaxation (9 atoms, 36 k-points, 6 steps): 16 s on 4 vCPUs (AMD EPYC).", "Our DFT code, r²SCAN+rVV10 relaxation (9 atoms, 162 k-points, 2 steps): 8 s on 16 vCPUs (AMD EPYC).", "Our DFT code, r²SCAN+rVV10 single point with band energies, 3 runs (9 atoms, 36 k-points): from 9 s (bands at 22 k-points) to 16 s (bands at 34 k-points) on 4 vCPUs (AMD EPYC), summing to 38 s.", "Our DFT code, r²SCAN+rVV10+SOC single point with band energies, 2 runs (9 atoms, 25 k-points): 9 s (bands at 9 k-points) and 9 s (with a search for the band edges over many further k-points) on 16 vCPUs (AMD EPYC).", "Together these used 13 vCPU-minutes."]}}